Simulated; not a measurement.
{"formula": "La4ZrSn3", "space_group": "I4/mcm", "property": "relaxed structure and formation energy", "method": {"name": "r²SCAN", "program": "dft", "known_error": "On alloys and other crystals with few anions or none in our tests, it missed measured formation enthalpies by 0.05 eV per atom and volumes by 1.5% on average. Its competing phases and elements may have used any of our builds. Put on one zero, their energies agreed within 0.13 meV per atom in nine of ten, but about one magnetic run in fifty ended in another state."}, "notes": ["A learned potential took the relaxation's first steps, and DFT finished it. No distortion of lower symmetry was looked for, except any that an order of spins or orbitals brings, so the crystal may be unstable against one.", "The values with spin–orbit coupling rest on a further run, with no atom moved and the spins started along c. All the others leave it out.", "The hull is built from a list of measured and predicted phases of these elements, in the same method. Most of those were relaxed by a learned potential and then loosely by DFT, which in a few left the potential's cell as it was.", "In our tests the cohesive energies of 22 transition metals missed by 0.4 eV per atom on average, and a compound carries its elements' errors in proportion.", "The states at the Fermi level are averaged over about 0.1 eV.", "A label such as Sn1 counts that element's sites, in the structure's order.", "Our list of phases has no other structure of this formula, so none was compared.", "r²SCAN puts grey tin, the reference for Sn, about 0.1 eV per atom too far below white tin, the metal (against the real difference in Mehl et al., arXiv:2010.07168). So a metal's formation energy can be about 0.1 eV too high for each Sn atom, as our fit to measured intermetallics also finds, with a wide scatter. That changes its energy above the hull only where elemental Sn is a competing phase.", "r²SCAN can give a metal moments that are too large, or that the real one lacks, and can choose the wrong order."], "structure": {"cell": {"a": 12.465, "c": 6.228}, "sites": [["La", "16k", 0.09, 0.2257, 0], ["Zr", "4b", 0, 0.5, 0.25], ["Sn", "4a", 0, 0, 0.25], ["Sn", "8h", 0.1485, 0.6485, 0]], "relaxed_in": "r²SCAN", "before_relaxation": {"source": "a guess, made by putting other elements into another crystal's structure, and relaxing or resizing it with learned potentials", "space_group": "I4/mcm", "cell": {"a": 12.502, "c": 6.079}, "sites": [["La", "16k", 0.0925, 0.2247, 0], ["Zr", "4b", 0, 0.5, 0.25], ["Sn", "4a", 0, 0, 0.25], ["Sn", "8h", 0.1485, 0.6485, 0]]}}, "values": {"formation_energy_eV_per_atom": -0.81, "energy_above_hull_meV_per_atom": 4, "cohesive_energy_eV_per_atom": 4.71, "band_gap_eV": 0.0, "states_at_fermi_level_per_eV_per_atom": 0.65, "unenhanced_sommerfeld_coefficient_mJ_per_K2_per_mol_of_atoms": 1.54, "density_g_per_cm3": 6.88, "volume_Å3_per_atom": 30.24, "magnetic_order": "ferromagnetic", "kind_of_order_is_decided_in_this_method": true, "net_moment_μB_per_formula_unit": 2.33, "formation_energy_with_spin_orbit_eV_per_atom": -0.812, "band_gap_with_spin_orbit_eV": 0.0, "states_at_fermi_level_with_spin_orbit_per_eV_per_atom": 0.67, "dimensions_of_bonding": 3, "is_polar": false, "nearest_neighbours_Å": {"Zr–Sn": 3.05, "Sn–Sn": 3.11, "La–La": 3.25}, "neighbours": {"La": "5 La (1 at 3.25, 2 at 3.84 and 2 at 3.93 Å), 6 Sn at 3.36 to 3.56 Å and 2 Zr at 3.92 Å", "Zr": "4 Sn at 3.05 Å, 2 Zr at 3.11 Å and 8 La at 3.92 Å", "Sn1": "2 Sn at 3.11 Å and 8 La at 3.41 Å", "Sn2": "2 Zr at 3.05 Å (61° apart) and 8 La (2 at 3.36, 2 at 3.40 and 4 at 3.56 Å)"}, "lowest_mixture_of_other_formulas": [{"formula": "La4Sn3", "space_group": "I-43d", "share_of_atoms": 0.875, "formation_energy_eV_per_atom": -0.931, "structure_is_by_analogy": true}, {"formula": "Zr", "share_of_atoms": 0.125}], "energy_above_that_mixture_meV_per_atom": 4}, "notes_on_the_results": {"notes": ["The formation energy is relative to double hcp La, ω-Zr (lower in r²SCAN than its usual form) and grey Sn.", "The relaxed crystal is itself among the listed phases, one built by analogy with a form of La₄CeSn₃."]}, "run_times": {"relaxation_and_ground_state": ["The learned potential PET-MAD, first guess at the structure, which DFT may not use (16 atoms): 14 s on 4 vCPUs (AMD EPYC).", "r²SCAN single point, 2 runs (16 atoms): 26 s (160 k-points, light settings) and 34 s (24 k-points, spin-polarised) on 4 vCPUs (AMD EPYC).", "r²SCAN single point, 12 runs (spin-polarised): from 33 s (16 atoms, 192 k-points, light settings) to 3.0 min (32 atoms, 96 k-points) on 16 vCPUs, summing to 15 min.", "r²SCAN relaxation, 8 runs (spin-polarised): from 37 s (32 atoms, 48 k-points, 4 steps) to 4.4 min (32 atoms, 96 k-points, 4 steps) on 16 vCPUs (AMD EPYC), summing to 13 min.", "r²SCAN single point (16 atoms, 160 k-points, spin-polarised, light settings): 2.7 min on 16 vCPUs (AMD EPYC).", "r²SCAN single point with band energies (16 atoms, 192 k-points, bands at 82 k-points, spin-polarised): 86 s on 16 vCPUs (AMD EPYC).", "r²SCAN single point with density of states, 2 runs (16 atoms, 45 k-points, 360-point k-mesh for the density of states, spin-polarised): 28 to 31 s each on 16 vCPUs (AMD EPYC).", "r²SCAN+SOC single point with density of states (16 atoms, 45 k-points, 360-point k-mesh for the density of states): 2.1 min on 16 vCPUs (AMD EPYC).", "Together these used 9.6 vCPU-hours."]}}